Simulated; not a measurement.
{"formula": "Mg5CuAg4", "space_group": "P4/mmm", "property": "orbital make-up of the electronic states", "method": {"name": "r²SCAN, with Löwdin's projections of the states", "program": "our DFT code", "known_error": "In our tests on 61 crystals, our DFT code and VASP agreed within 0.05 eV on a centre and 1 point on a share nine times in ten, but another choice of orbitals often changes a share by 10 to 60% of itself, and typically moves a centre by 0.1 eV, or by 0.3 for an early metal's d and 0.7 for a metal's p."}, "notes": ["Our DFT code projects the states on free atoms' orbitals, made orthogonal by Löwdin's method, and our own script averages over energy, so counts and shares are approximate.", "A shell's centre is the mean energy of the middle 80% of its filled states, over all its element's atoms, and its marks are the means around their 10% and 90% points. Its count includes its share of the bonds, so a formally empty shell has one too.", "Energies are from the Fermi level, and states are counted down to −12 eV. A shell may have gaps between its marks, so its centre is a mean and needn't be a level. Weight in a distant band can pull a mark far out, and the centre too.", "Densities of states are of both spins, and are converged to about 5%, except beside narrow peaks and in dips. Those at the Fermi level are averaged over about 0.1 eV, so beside a steep edge they take in its tail."], "caution": "Some of these results are doubtful; see the notes after them.", "values": {"filled_shells": {"Cu 3d": {"electrons_per_atom": 9.9, "centre_eV": -3.06, "lower_mark_eV": -3.6, "upper_mark_eV": -2.5}, "Ag 4d": {"electrons_per_atom": 9.9, "centre_eV": -5.41, "lower_mark_eV": -6.1, "upper_mark_eV": -4.7}}, "states_at_the_fermi_level_per_eV_per_atom": 0.27, "mean_states_per_eV_per_atom_in_ranges_from_the_fermi_level": {"−1.5 to 0 eV": 0.31, "−0.3 to 0 eV": 0.29, "0 to 0.3 eV": 0.27, "0 to 1.5 eV": 0.25}, "shares_at_the_fermi_level_percent": {"Ag 4d": 4, "Cu 3d": 2, "the rest": 94}, "states_at_the_fermi_level_per_eV_per_atom_of_its_element": {"Cu 3d": 0.055, "Ag 4d": 0.025}}, "structure": {"cell": {"a": 3.266, "c": 16.361}, "sites": [["Mg", "1a", 0, 0, 0], ["Mg", "2g", 0, 0, 0.2047], ["Mg", "2g", 0, 0, 0.409], ["Cu", "1d", 0.5, 0.5, 0.5], ["Ag", "2h", 0.5, 0.5, 0.1026], ["Ag", "2h", 0.5, 0.5, 0.3074]], "relaxed_in": "r²SCAN", "starting_structure": "a calculated one from the Alexandria database"}, "ground_state": {"method": "r²SCAN", "program": "our DFT code", "energy_above_hull_meV_per_atom": 14, "magnetic_order": "none"}, "notes_on_the_results": {"notes": ["Within 1.5 eV of the Fermi level the density of states, per eV and atom and averaged over about 0.1 eV, is highest (0.33) at −1.00 eV. Within 1.5 eV of the Fermi level it is lowest (0.22) at +0.95 eV.", "The rest of the states lies in shells that aren't named, such as most elements' outer s, or in no orbital, as between the atoms. At the Fermi level it is so large that the named shells are a poor description. Most metals' empty p shells aren't projected on, so their neighbours' counts and shares take in part of that weight."]}, "run_times": {"this_property": ["Our DFT code, r²SCAN single point with density of states (10 atoms, 363 k-points, 1,600-point k-mesh for the density of states): 15 s on 16 vCPUs (AMD EPYC)."]}}